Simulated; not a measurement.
{"formula": "SrGe2Br6", "space_group": "P2_1/c", "property": "electric field gradients and quadrupole couplings", "method": {"name": "r²SCAN+rVV10", "program": "dft", "known_error": "In our tests on 74 crystals, 83 quadrupole couplings of various elements lay typically 10% from the measured ones, and within 25% four times in five, though small ones can be far off."}, "notes": ["The gradients are for atoms at rest. Vzz is the tensor's principal value of largest size. A coupling is the size of eQVzz/h, for the isotope's tabulated quadrupole moment Q (Stone, IAEA, INDC(NDS)-0833, 2021). A site's number counts its element's sites in the structure's order.", "The remaining notes are on the crystal's structure and ground state.", "The gap of a halide in r²SCAN+rVV10 is typically 25 to 35% too narrow, by our tests."], "structure": {"cell": {"a": 7.485, "b": 6.477, "c": 14.272, "beta": 119.96}, "sites": [["Sr", "2a", 0, 0, 0], ["Ge", "4e", 0.3312, 0.0393, 0.8304], ["Br", "4e", 0.0617, 0.268, 0.8422], ["Br", "4e", 0.3345, 0.2366, 0.6741], ["Br", "4e", 0.365, 0.7456, 0.5211]], "relaxed_in": "r²SCAN+rVV10", "starting_structure": "a calculated one from the Alexandria database"}, "values": {"sites": {"Sr": {"Vzz_1e21_V_per_m2": -2.08, "asymmetry": 0.48, "isotope": "87Sr", "quadrupole_coupling_size_MHz": 15.4, "highest_NQR_line_MHz": 2.51}, "Ge": {"Vzz_1e21_V_per_m2": -3.32, "asymmetry": 0.12, "isotope": "73Ge", "quadrupole_coupling_size_MHz": 15.7, "highest_NQR_line_MHz": 2.62}, "Br1": {"Vzz_1e21_V_per_m2": 26.0, "asymmetry": 0.47, "Vzz_axis": "towards a neighbouring Ge", "isotope": "79Br", "quadrupole_coupling_size_MHz": 194, "highest_NQR_line_MHz": 101}, "Br2": {"Vzz_1e21_V_per_m2": 26.2, "asymmetry": 0.36, "Vzz_axis": "towards a neighbouring Ge", "isotope": "79Br", "quadrupole_coupling_size_MHz": 196, "highest_NQR_line_MHz": 99.9}, "Br3": {"Vzz_1e21_V_per_m2": 22.4, "asymmetry": 0.06, "Vzz_axis": "towards a neighbouring Ge", "isotope": "79Br", "quadrupole_coupling_size_MHz": 168, "highest_NQR_line_MHz": 83.8}}}, "ground_state": {"method": "r²SCAN+rVV10", "program": "dft", "energy_above_hull_meV_per_atom": 39, "magnetic_order": "none"}, "notes_on_the_results": {"notes": ["By Löwdin's projections, Br1's p orbital along the axis of Vzz holds 1.59 electrons, and the two across it 1.87 each on average; Br2's p orbital along the axis of Vzz holds 1.59 electrons, and the two across it 1.87 each on average; Br3's p orbital along the axis of Vzz holds 1.61 electrons, and the two across it 1.85 each on average. These counts move charge from anions to cations, so they compare only between sites with like neighbours, and to about 0.03 electron. In our tests such counts followed large changes of a gradient, but not always those of about 10%."]}, "run_times": {"this_property": ["r²SCAN+rVV10 single point with electric field gradients (18 atoms, 80 k-points): 16 s on 16 vCPUs (Intel Xeon).", "r²SCAN+rVV10 single point (18 atoms, 80 k-points): 22 s on 16 vCPUs (Intel Xeon).", "Together these used 10 vCPU-minutes."]}}